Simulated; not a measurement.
{"material": "amorphous SiO₂/largely crystalline HfO₂ with an oxide layer of 50% Ta and 50% Y, at 3.6×10¹⁴ cations/cm²", "family": "thinner and thicker dipole layers between amorphous silica and largely crystalline hafnia", "design": {"dopant": "Y", "codopant": "Ta", "share": 50, "cations": 4}, "added_cations_1e14_per_cm2": {"Ta": 1.81, "Y": 1.81}, "method": "Learned potentials made this structure. NEP89 quenched the two films, and PET-MAD relaxed them, and then, with every mass set to 25 u, melted the middle of the stack at 5000 K, held it at 3200 K for 4.5 ps, cooled it to 1400 K in 9 ps and then to 100 K, and relaxed it. r²SCAN at 500 eV (PAW, Γ point, dipole correction) then relaxed it for up to 12 steps, towards 0.12 eV/Å. Atoms tagged 0 stayed where the potentials put them, and those tagged 2 moved as one body. The undoped stacks' and crystalline oxides' values were calculated beforehand in the DFT code, with the same PAW files. A threshold shift is the vacuum step of a blank, which is the same stack with a layer of HfO₂, less this stack's. The blank's layer has as many cations as this one. What HSE06 adds to the blank is taken from a blank with eight. No cell was tested for whether bonds still join the silica to the hafnia.", "check_against_measurements": "At this dose the method failed its check. With La, Al and Y, mean shifts from the blank were 0.165 V off, where predicting no shift gives 0.166, though the three came out in the measured order. From the stack with no layer, which wasn't the check's zero, they were 0.05 V off. The measured values were interpolated or scaled from other doses, and the other elements and quantities are unchecked at this one. Measured with Ta alone, in other stacks: about +0.1 V from a cap of unknown dose (Sato et al., VLSI Symposium 2008). Measured with Y alone, in other stacks: −0.14 V for 0.1 nm of its oxide, and −0.22 V for 0.7 nm (Zheng et al., IEEE Transactions on Electron Devices, 2022).", "limits": "There is no silicon channel, gate metal or fixed charge, and the layer was put at the interface by hand. The potentials have no explicit long-range electrostatics. PET-MAD's energies favour large dipoles more than r²SCAN's do, so it probably exaggerates differences between layers. The slab's free faces can set its gap. The melt's height is fixed by an assumed volume for each oxide, which the added thickness mostly repeats.", "note": "This is one small glass. Its step scatters from glass to glass by 0.6 to 1.2 V, depending on the layer, so only the mean of many is a prediction. A state's shares are as the DFT code divides it among the atoms, and another division would give other shares.", "zero_of_the_shifts": "The blank only adds HfO₂ to HfO₂, which should shift nothing, yet its vacuum step lies 0.21 ± 0.05 V from that of the stack with no layer, for an unknown cause. So the zero of these shifts is unsure by about that much, and those from the blank were mostly more negative than the measured ones. This layer's mean shift is negative from the blank and positive from the stack with no layer, so the calculation doesn't show which way it moves a threshold.", "threshold_shift_of_all_cells_V": {"mean": -0.13, "standard_error": 0.082, "cells": 127, "mean_from_the_stack_with_no_layer": 0.084}, "r2SCAN": {"vacuum_step_hafnia_less_silica_eV": -2.035, "slab_gap_eV": 3.43, "highest_filled_state_shares": {"O": 0.96, "Si": 0.03, "Hf": 0.01, "Y": 0.01, "Ta": 0.0}, "lowest_empty_state_shares": {"O": 0.37, "Si": 0.0, "Hf": 0.63, "Y": 0.0, "Ta": 0.0}, "threshold_shift_V": 0.044, "largest_force_left_eV_per_angstrom": 0.066, "dopants": {"Ta": {"effective_coordination_number": 5.68, "oxygen_bond_angstrom": 1.981, "share_of_its_oxygens_on_Si": 0.46, "share_of_its_oxygens_on_Hf": 0.85}, "Y": {"effective_coordination_number": 4.8, "oxygen_bond_angstrom": 2.246, "share_of_its_oxygens_on_Si": 0.5, "share_of_its_oxygens_on_Hf": 0.6}}, "Si_O_Si_bridges": 39, "oxygens_on_one_Si": 18, "O_O_bonds": 0}, "structure_from_the_learned_potentials": {"cell_angstrom": [10.5, 10.5, 28.0], "elements": "O O O Si O O O Si Si Si O O O O Si O O O O O O O O O O Si Si O O O Si Si O Si O O Si O O O Si Si Si O Si O O Si O O O O O O O O Si O Si O O Si Si O Si O Si Si O Si O O O Hf O O Hf O O Hf O O O Hf O O Hf Hf Hf O O Hf Hf O O O Hf Hf O O O O O O O Hf O Hf Hf Hf O O O O O O O Hf O O Hf O O Hf O Hf O O O Hf Hf O Hf O O O O O O O O Hf Hf O O O O O Y O O O O Y Ta Ta", "tags": "100111011010110110000010100110101110001000001010011100100010110000110111221221111112122221112211212222122111121212221111221121111111212112222121111111111111", "positions_angstrom": [[9.68, 1.626, 13.613], [8.244, 7.063, 5.218], [1.873, 1.411, 7.037], [4.915, 0.082, 13.529], [3.237, 0.076, 13.314], [2.537, 6.318, 10.167], [1.326, 9.439, 7.306], [6.163, 8.862, 11.178], [10.366, 2.966, 9.589], [7.905, 9.722, 8.513], [6.097, 4.016, 12.453], [9.821, 8.393, 6.496], [7.066, 7.968, 12.144], [7.302, 5.118, 14.661], [4.308, 3.884, 6.426], [1.503, 3.131, 9.663], [6.038, 3.4, 9.885], [9.495, 9.501, 8.843], [7.973, 9.884, 5.303], [5.726, 4.216, 5.703], [7.394, 2.097, 5.57], [3.8, 10.243, 7.532], [2.466, 1.293, 11.302], [7.485, 3.846, 7.62], [6.986, 5.725, 8.967], [7.238, 3.66, 6.007], [0.405, 1.994, 6.787], [9.312, 4.08, 13.181], [3.803, 5.91, 12.457], [1.698, 5.361, 7.773], [3.644, 6.969, 11.217], [2.68, 9.256, 8.154], [4.887, 5.414, 10.34], [2.862, 2.379, 10.155], [9.853, 2.378, 11.021], [7.784, 0.582, 7.633], [1.443, 4.853, 6.243], [3.001, 4.612, 5.732], [4.827, 5.879, 14.78], [8.394, 4.509, 5.228], [8.338, 4.94, 8.478], [3.43, 1.327, 7.427], [1.965, 6.646, 8.712], [0.536, 7.417, 8.769], [10.132, 2.805, 12.589], [4.382, 4.26, 8.03], [9.446, 4.324, 9.467], [0.031, 8.687, 7.899], [7.431, 8.528, 7.475], [2.297, 9.653, 9.691], [6.743, 2.541, 15.473], [5.538, 10.121, 12.087], [0.649, 3.451, 6.15], [0.347, 5.81, 5.439], [6.975, 9.546, 9.862], [4.195, 2.248, 6.339], [9.213, 5.822, 5.754], [9.158, 5.789, 7.381], [5.212, 4.006, 11.171], [9.852, 1.128, 5.906], [0.464, 10.012, 12.83], [8.901, 4.85, 14.562], [8.248, 0.815, 6.079], [3.086, 7.684, 8.094], [8.273, 8.459, 6.06], [10.147, 2.132, 8.182], [9.922, 0.029, 13.971], [5.647, 4.745, 9.019], [3.798, 1.894, 8.899], [3.404, 5.563, 13.987], [1.225, 3.118, 12.646], [4.866, 7.96, 10.682], [9.266, 0.968, 20.506], [5.342, 9.804, 21.207], [2.074, 5.963, 14.714], [4.068, 2.662, 22.404], [5.542, 6.125, 20.894], [6.954, 0.607, 16.946], [9.571, 7.841, 20.027], [2.692, 4.192, 18.739], [9.492, 6.36, 14.636], [9.73, 5.727, 18.372], [1.62, 0.929, 17.245], [2.962, 7.687, 22.151], [9.733, 8.024, 16.908], [1.174, 4.338, 20.711], [5.436, 2.592, 20.864], [7.896, 0.925, 22.042], [0.504, 6.334, 20.694], [9.498, 2.161, 17.711], [4.367, 2.596, 18.592], [0.558, 2.313, 16.297], [2.722, 4.34, 22.014], [3.523, 9.642, 22.599], [9.071, 3.722, 20.156], [7.235, 6.823, 19.886], [0.103, 2.536, 20.971], [3.149, 0.817, 18.534], [6.141, 8.073, 21.696], [6.99, 5.912, 22.392], [3.928, 4.245, 20.369], [6.456, 4.31, 20.487], [1.518, 3.956, 17.068], [8.856, 9.446, 22.004], [1.267, 8.282, 21.241], [5.722, 3.806, 14.38], [1.909, 2.424, 19.387], [2.059, 9.791, 11.705], [8.667, 4.062, 18.07], [8.117, 7.546, 21.566], [4.867, 1.761, 13.674], [9.264, 2.595, 22.524], [3.606, 3.891, 13.928], [1.591, 2.67, 22.576], [1.692, 6.096, 22.455], [1.246, 0.679, 21.036], [9.847, 10.132, 18.541], [8.256, 7.356, 18.107], [0.019, 0.186, 15.516], [4.309, 5.862, 18.377], [10.353, 9.775, 20.443], [3.995, 7.715, 20.493], [4.546, 9.6, 18.715], [5.706, 9.454, 16.905], [6.279, 10.482, 22.782], [5.464, 6.046, 16.734], [1.893, 9.499, 18.883], [4.436, 0.817, 16.829], [5.509, 9.727, 14.775], [3.189, 7.817, 18.441], [8.104, 0.709, 18.523], [7.347, 9.249, 18.558], [8.028, 4.238, 21.889], [1.838, 7.906, 16.879], [6.559, 0.863, 20.478], [1.909, 6.213, 19.144], [7.049, 2.627, 18.462], [6.789, 2.677, 22.372], [9.42, 5.971, 21.902], [3.945, 0.865, 20.528], [4.147, 5.953, 22.413], [0.643, 9.491, 17.106], [2.821, 1.061, 22.175], [4.994, 3.985, 16.453], [3.764, 3.234, 11.252], [1.932, 1.997, 14.82], [9.55, 4.082, 15.911], [4.43, 7.844, 16.845], [0.588, 6.156, 16.281], [6.905, 7.714, 16.438], [7.265, 5.455, 17.589], [8.652, 9.599, 14.082], [2.724, 8.049, 12.041], [7.682, 7.775, 14.166], [2.833, 2.187, 13.264], [5.722, 2.268, 17.059]]}, "structure_after_r2SCAN": {"cell_angstrom": [10.5, 10.5, 28.0], "elements": "O O O Si O O O Si Si Si O O O O Si O O O O O O O O O O Si Si O O O Si Si O Si O O Si O O O Si Si Si O Si O O Si O O O O O O O O Si O Si O O Si Si O Si O Si Si O Si O O O Hf O O Hf O O Hf O O O Hf O O Hf Hf Hf O O Hf Hf O O O Hf Hf O O O O O O O Hf O Hf Hf Hf O O O O O O O Hf O O Hf O O Hf O Hf O O O Hf Hf O Hf O O O O O O O O Hf Hf O O O O O Y O O O O Y Ta Ta", "tags": "100111011010110110000010100110101110001000001010011100100010110000110111221221111112122221112211212222122111121212221111221121111111212112222121111111111111", "positions_angstrom": [[9.868, 1.532, 13.603], [8.244, 7.063, 5.218], [1.873, 1.411, 7.037], [5.074, -0.02, 13.457], [3.402, -0.016, 13.232], [2.554, 6.264, 10.143], [1.326, 9.439, 7.306], [6.236, 8.765, 11.114], [10.381, 2.958, 9.581], [7.905, 9.722, 8.513], [6.189, 4.004, 12.368], [9.821, 8.393, 6.496], [7.162, 7.843, 12.035], [7.428, 4.986, 14.644], [4.308, 3.884, 6.426], [1.519, 3.13, 9.663], [6.048, 3.401, 9.845], [9.495, 9.501, 8.843], [7.973, 9.884, 5.303], [5.726, 4.216, 5.703], [7.394, 2.097, 5.57], [3.8, 10.243, 7.532], [2.521, 1.236, 11.271], [7.485, 3.846, 7.62], [6.988, 5.735, 8.949], [7.238, 3.66, 6.007], [0.405, 1.994, 6.787], [9.388, 3.967, 13.127], [3.923, 5.777, 12.376], [1.698, 5.361, 7.773], [3.744, 6.854, 11.142], [2.68, 9.256, 8.154], [4.892, 5.407, 10.29], [2.868, 2.366, 10.146], [9.921, 2.32, 11.008], [7.784, 0.582, 7.633], [1.443, 4.853, 6.243], [3.001, 4.612, 5.732], [4.976, 5.725, 14.685], [8.394, 4.509, 5.228], [8.338, 4.94, 8.478], [3.43, 1.327, 7.427], [1.965, 6.646, 8.712], [0.536, 7.417, 8.769], [10.266, 2.722, 12.563], [4.382, 4.26, 8.03], [9.44, 4.303, 9.468], [0.031, 8.687, 7.899], [7.431, 8.528, 7.475], [2.316, 9.626, 9.69], [6.975, 2.37, 15.312], [5.66, 10.028, 12.018], [0.649, 3.451, 6.15], [0.347, 5.81, 5.439], [7.002, 9.523, 9.844], [4.195, 2.248, 6.339], [9.213, 5.822, 5.754], [9.158, 5.789, 7.381], [5.234, 4.009, 11.136], [9.852, 1.128, 5.906], [0.577, 9.886, 12.755], [9.031, 4.732, 14.517], [8.248, 0.815, 6.079], [3.086, 7.684, 8.094], [8.273, 8.459, 6.06], [10.147, 2.132, 8.182], [10.057, -0.083, 13.899], [5.668, 4.736, 8.976], [3.798, 1.894, 8.899], [3.557, 5.42, 13.903], [1.346, 3.07, 12.633], [4.933, 7.892, 10.613], [9.51, 0.767, 20.33], [5.586, 9.603, 21.031], [2.21, 5.811, 14.587], [4.312, 2.461, 22.228], [5.785, 5.924, 20.718], [7.216, 0.425, 16.803], [9.818, 7.658, 19.85], [2.965, 4.002, 18.558], [9.642, 6.228, 14.557], [10.012, 5.532, 18.315], [1.884, 0.743, 17.081], [3.206, 7.486, 21.974], [10.028, 7.828, 16.803], [1.418, 4.137, 20.535], [5.679, 2.391, 20.688], [8.14, 0.724, 21.866], [0.748, 6.133, 20.518], [9.766, 1.982, 17.598], [4.66, 2.392, 18.457], [0.783, 2.13, 16.189], [2.966, 4.14, 21.837], [3.766, 9.441, 22.423], [9.313, 3.512, 20.003], [7.485, 6.628, 19.719], [0.347, 2.335, 20.795], [3.41, 0.62, 18.37], [6.385, 7.872, 21.52], [7.234, 5.711, 22.215], [4.172, 4.044, 20.192], [6.7, 4.109, 20.311], [1.748, 3.778, 16.915], [9.1, 9.245, 21.828], [1.511, 8.081, 21.065], [5.884, 3.635, 14.273], [2.191, 2.236, 19.21], [2.197, 9.68, 11.69], [8.922, 3.898, 17.938], [8.361, 7.345, 21.389], [5.038, 1.655, 13.58], [9.508, 2.394, 22.348], [3.759, 3.751, 13.879], [1.835, 2.47, 22.4], [1.936, 5.895, 22.279], [1.49, 0.478, 20.86], [10.141, 9.96, 18.372], [8.527, 7.185, 17.975], [0.201, -0.01, 15.419], [4.647, 5.698, 18.248], [10.597, 9.574, 20.266], [4.239, 7.514, 20.316], [4.844, 9.405, 18.576], [5.966, 9.28, 16.765], [6.523, 10.281, 22.606], [5.765, 5.877, 16.572], [2.195, 9.306, 18.71], [4.694, 0.63, 16.685], [5.689, 9.594, 14.664], [3.471, 7.611, 18.269], [8.387, 0.526, 18.366], [7.649, 9.069, 18.422], [8.272, 4.037, 21.713], [2.12, 7.706, 16.718], [6.803, 0.662, 20.301], [2.195, 6.004, 18.971], [7.326, 2.445, 18.302], [7.033, 2.476, 22.196], [9.664, 5.77, 21.725], [4.189, 0.664, 20.352], [4.391, 5.752, 22.237], [0.937, 9.298, 16.951], [3.065, 0.86, 21.999], [5.236, 3.803, 16.343], [3.803, 3.202, 11.235], [2.104, 1.801, 14.702], [9.727, 3.955, 15.832], [4.715, 7.662, 16.685], [0.801, 5.98, 16.18], [7.179, 7.559, 16.292], [7.563, 5.296, 17.443], [8.758, 9.524, 13.978], [2.843, 7.933, 12.012], [7.868, 7.658, 14.02], [2.979, 2.087, 13.159], [5.991, 2.076, 16.917]]}, "run_times": ["melt and quench of 2 cells with the learned potential PET-MAD, 64 runs (156 atoms): 2,221 to 5,518 s each on 4 vCPUs (AMD EPYC, Intel Xeon).", "r²SCAN relaxation, 127 runs (156 atoms): 96 to 543 s each on 16 vCPUs (AMD EPYC, Intel Xeon).", "HSE06 single point, 4 runs (156 atoms): 345 to 803 s each on 16 vCPUs (AMD EPYC, Intel Xeon)."]}